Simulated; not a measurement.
{"formula": "Pb4Zr3TiO12", "space_group": "I4mm", "property": "pair of antisites", "of": {"defect": "Ti and Zr on each other's sites", "charge": 0}, "method": {"name": "r²SCAN supercell, relaxed in a fixed cell", "program": "dft", "known_error": "It wasn't checked against measurement; in seven tests a larger cell changed it by up to 0.34 eV, and may change it by more where the two atoms aren't neighbours or leave their sites."}, "notes": ["Two nearby atoms of unlike elements, from among Pb, Ti and Zr, were exchanged in a supercell of 80 atoms that repeats every 11.5 Å, and all atoms were relaxed in the fixed cell.", "Only the neutral defect was calculated, though in a crystal with a gap a charged one may cost less.", "An element's sites are numbered in the order in which the structure lists them.", "The values leave out spin–orbit coupling.", "The remaining notes are on the crystal's structure and ground state.", "The gap in r²SCAN is typically 20 to 30% too narrow, by our tests.", "With spin–orbit coupling a gap in r²SCAN is usually too narrow, so it needn't be nearer the real one than the gap without."], "caution": "Some of these results are doubtful; see the notes after them.", "values": {"energy_to_exchange_two_nearby_atoms_eV": -0.13}, "structure": {"cell": {"a": 8.148, "c": 8.56}, "sites": [["Pb", "8c", 0.2385, 0.2385, 0], ["Zr", "2a", 0, 0, 0.2901], ["Zr", "4b", 0, 0.5, 0.2836], ["Ti", "2a", 0, 0, 0.774], ["O", "2a", 0, 0, 0.0598], ["O", "2a", 0, 0, 0.57], ["O", "4b", 0, 0.5, 0.0535], ["O", "8d", 0.2405, 0, 0.8204], ["O", "8d", 0.2511, 0, 0.3276]], "relaxed_in": "r²SCAN", "starting_structure": "an ordered model of a disordered alloy, made by putting other elements into a structure from the Materials Project or the Crystallography Open Database and relaxing it with the learned potential PET-OMat"}, "ground_state": {"method": "r²SCAN", "program": "dft", "energy_above_hull_meV_per_atom": 40, "magnetic_order": "none"}, "notes_on_the_results": {"notes": ["Another defect let the crystal relax to a form that is 3 meV per atom lower, so the crystal is unstable at 0 K, and these numbers are for the undistorted form.", "The cheapest pair is Ti–Zr1 (4.14 Å), whose exchange takes −0.13 eV. Since that is below zero, the crystal is lower with some atoms exchanged than in this order.", "The mean distance to the atoms that were nearest to each site goes from 1.75 to 1.96 Å with Zr on Ti's site (1 O) and from 2.05 to 1.94 Å with Ti on Zr1's site (5 O, which end at 1.79 to 1.98 Å).", "The crystal's gap in r²SCAN is 2.71 eV, and the swap leaves no level deep in it, and no free electrons or holes.", "A learned potential (PET-OMat) gave DFT its first guesses, and found no other low minimum by pushing the atoms around this pair, leaving aside any in which it goes back. Also relaxed: Ti–Zr1 (4.42 Å), at the same energy; Ti–Zr2 (4.07 Å), 0.02 eV higher. Further pairs were relaxed only with that potential, which puts Pb–Zr2 (3.77 Å), Pb–Zr2 (3.43 Å), Pb–Zr1 (3.70 Å) and 3 more higher, though it can misrank them.", "The remaining notes are on the crystal's structure and ground state.", "Another structure of this formula, one from the Materials Project in space group Pm, lies 9 meV per atom below the crystal."]}, "run_times": {"this_property": ["The learned potential PET-OMat, relaxations of a supercell with an antisite pair (80 atoms, 9 defect positions): 1.7 min on 16 vCPUs (AMD EPYC).", "r²SCAN relaxation in a fixed cell, 4 runs (80 atoms, 2×2×2 k-mesh): from 32 s (7 steps) to 56 s (8 steps) on 16 vCPUs (AMD EPYC), summing to 2.5 min.", "r²SCAN single point, 9 runs (80 atoms): from 25 s to 52 s (both of those: 16 k-points) on 16 vCPUs (AMD EPYC), summing to 6.0 min.", "r²SCAN single point, 2 runs (20 atoms): 7 s (32 k-points) and 19 s (4×4×4 k-mesh) on 4 vCPUs (AMD EPYC).", "Together these used 2.7 vCPU-hours.", "Its runs, timed or not, include those on the perfect crystal."]}}